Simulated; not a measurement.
{"material": "rutile TiO₂, as a (001) film strained 50% of the way to the lattice of RhO₂", "wanted": "its permittivity, soft modes and gap, as a capacitor's dielectric", "series": ["rutile TiO₂, as a (hkl) film strained 50% of the way to the lattice of RhO₂: the film's plane changes", "rutile TiO₂, as a (001) film strained 50% of the way to the lattice of an electrode: the electrode changes", "rutile TiO₂, as a (001) film strained towards the lattice of RhO₂: the share of the misfit changes"], "method": "Plane-wave PAW DFT in VASP 6.6.1 (a patched build, r10), at 0 K and without spin, in a neutral periodic cell, Ti₈O₁₆. It has a cutoff of 600 eV, mostly the GW potentials, a correction for Pulay stress, and 16 k-points, moved a quarter of a step off Γ. The learned potential PET-MAD searched for distortions from 33 shaken starts, and PBEsol relaxed its lowest minimum. Each functional relaxed the atoms and the lattice itself, and went on downhill wherever a vibration at Γ was unstable, alone or with a strain, whose stiffness was taken from the learned potential. So only distortions with this cell's period were tried. The film is a bulk cell with no surfaces, which can stretch and shear out of its plane. Its strain is counted from the stress-free cell's lattice in the same functional, made tetragonal at its own volume, and is positive in tension. The electrode gives only its lattice, which is relaxed in that functional without spin. The misfit is between the two crystals' lattices, each averaged to its ideal phase's symmetry. Force constants are by central differences: along all 69 directions in PBEsol, and along the soft and polar ones (15 in r²SCAN+rVV10 and 15 in the LDA) in the others, with PBEsol's between the rest. Optical permittivities and Born charges are by perturbation theory, which VASP doesn't have for meta-GGAs. So each permittivity that is labelled r²SCAN+rVV10 has that functional's structure and forces, but PBEsol's optical part and Born charges on that structure. For fields of 1 MV/cm, the atoms are relaxed at fixed strain under the field's forces on their zero-field Born charges, with the symmetry that the field leaves. Gaps are on a finer mesh through Γ. A hybrid's is for the r²SCAN+rVV10 structure, as PBEsol's gap there plus the hybrid's change from it on a coarse mesh. The dielectric-dependent hybrid is PBE0 with its share of exact exchange set to 1 over PBEsol's mean optical permittivity there. G₀W₀'s gap is likewise PBEsol's plus its change, from PBEsol's orbitals in the primitive cell, with full-frequency screening and the basis extrapolated from cutoffs of 250 and 400 eV.", "definitions": "Permittivities are relative and at fixed strain, for one domain with classical ions at 0 K, and have no part from moving walls, hopping defects or carriers. a, b and c are the conventional axes of the ideal rutile structure, as this cell deforms them. Where it shears them, values along a, b and c are along the three perpendicular directions that lie nearest to them. A mean is a third of the trace. A numerical range is for every force constant being 0.1 eV/Å² stiffer or softer, and a permittivity is given as over a value where a direction that carries a dipole is too flat to resolve. The permittivity between two fields is the change in electric displacement over the change in field, each applied to the relaxed cell. An axis's soft mode is the lowest transverse vibration that gives at least a tenth of the ions' permittivity along it, or else the one that gives most. Where several give about a tenth, a slight change in the forces can change which that is. Even with no strain, a film's plane can split equal vibrations, and so their share. A negative frequency is an imaginary one. A polar distortion is one that allows a polarisation which the ions on their ideal sites wouldn't, and may be only a dopant's off-centring. Shifts are from the nearest ideal sites, less the anions' mean shift. Their polarisation has no part from the electrons, and includes that of the atoms that move around a dopant or vacancy, which isn't ferroelectricity. Space groups hold within 0.012 Å, and coordinations are Hoppe's effective ones. A cell's framework is the bonds of the cations on Ti's sites, up to 1.3 times each one's mean length. The cell counts as its phase while it keeps most of the ideal framework's bonds, gains few others, and keeps roughly its shape, so it may be tilted, distorted, or rebuilt around a dopant.", "known_errors": ["Against measurements, where the first method is judged by marks that were set beforehand. In these checks alone, a cell with any polar distortion counts as having a 1/ε of 0, since none of the measured crystals is ferroelectric.", "1/ε of rutile, anatase, SnO₂ and GeO₂ at room temperature, in r²SCAN+rVV10, PBEsol and the LDA: 7 values are off by a mean 27%, 31% and 21%, or with signs −23%, −31% and −19% (mark 20%). That misses.", "1/ε of rutile, titanates and BaZrO₃ under 50 K, in r²SCAN+rVV10, PBEsol and the LDA: 6 values are off by a mean 32%, 49% and 31%, or with signs −27%, −49% and −2.7% (mark 20%). That misses.", "1/ε between undoped oxides or their axes, in r²SCAN+rVV10, PBEsol and the LDA: 20 changes are off by 23%, 24% and 26% of their mean size (mark 50%); the sign is right in 20, 20 and 20 of 20 (mark 80%). That passes. Scored again afterwards, with each polar cell's own permittivity: 20 changes are off by 24%, 26% and 26% of their mean size; the sign is right in 20, 19 and 20 of 20.", "Anatase's soft mode under strain, with no measurement on strained rutile, in r²SCAN+rVV10, PBEsol and the LDA: 3 changes are off by 113%, 121% and 62% of their mean size (mark 50%); the sign is right in 3, 3 and 3 of 3 (mark 100%). That misses.", "SrTiO₃'s permittivity between ±1 MV/cm at room temperature, from a fit that is probably extrapolated, and which of two directions in rutile a field lowers more, in r²SCAN+rVV10, PBEsol and the LDA: 1 value is off by 39%, 54% and 17%, or with signs 39%, 54% and 17% (mark 30%); the sign is right in 1, 1 and 1 of 1 (mark 100%). That misses.", "Undoped oxides' soft modes at room temperature, in r²SCAN+rVV10, PBEsol and the LDA: 11 values are off by a mean 17%, 27% and 15%, or with signs −14%, −27% and −9% (mark 15%). That misses.", "Lattice constants from rutile to RuO₂, IrO₂ and SnO₂, in r²SCAN+rVV10, PBEsol and the LDA: 6 changes are off by 10%, 17% and 16% of their mean size (mark 20%); the sign is right in 6, 6 and 6 of 6 (mark 100%). That passes.", "Undoped oxides' lattice constants at room temperature, in r²SCAN+rVV10, PBEsol and the LDA: 12 values are off by a mean 0.2%, 0.3% and 1.2%, or with signs −0.2%, −0.3% and −1.2% (mark 0.5%). That passes.", "Undoped oxides' optical permittivity, which for the first method is PBEsol's on its structure, in r²SCAN+rVV10, PBEsol and the LDA: 7 values are off by a mean 15%, 16% and 15%, or with signs 15%, 16% and 15% (mark 10%). That misses.", "Undoped oxides' gaps, mostly optical ones, in HSE06, the dielectric-dependent hybrid, r²SCAN+rVV10, PBEsol and the LDA: 18 values are off by a mean 8%, 6%, 29%, 42% and 40%, or with signs −2.6%, 3.0%, −29%, −42% and −40% (mark 10%); 11 changes are off by 38%, 20%, 38%, 48% and 43% of their mean size (mark 50%); the sign is right in 10, 11, 10, 9 and 10 of 11 (mark 80%). That passes.", "Undoped rutile TiO₂ is much too soft here. Its permittivity in r²SCAN+rVV10 is about 270 along a and 440 along c, against a measured 90 and 167 at room temperature, and 115 and 251 at 4 K (Samara and Peercy). So it probably turns polar too readily with strain or dopants. In PBEsol even the stress-free crystal distorts, by its vibration at (½, ½, ¼), which the real one doesn't.", "A ferroelectric cell's permittivity is that of one frozen domain. So a dopant or strain that makes it more polar can lower it here, and yet raise it at room temperature, by bringing the Curie point nearer. No such permittivity has a check against measurements.", "A finer k-mesh moved a soft mode's force constant by up to 0.1 eV/Å² in rutile, anatase and SrTiO₃, which is about 3% of a permittivity of 100, and 30% of one of 1,000. Equivalent axes can differ by as much. Four cases were repeated whole on finer meshes, which moved their gaps by under 1%.", "In the first 63 repeats in Quantum ESPRESSO, with other potentials, PBEsol's 1/ε differed by a median 3%. Soft crystals differed more: KTaO₃'s permittivity was about 330 here and 2,500 there, and BaO's 109 and 75.", "The learned potential slightly favours polar forms. Of the first 135 cells that were searched again from another seed, two ended lower, by 1 and 4 meV per formula unit. "], "static_permittivity_normal_to_the_film": {"r²SCAN+rVV10": 304, "PBEsol": 570, "LDA": 242}, "static_permittivity_along_a_b_c": {"r²SCAN+rVV10": [188, 188, 304], "PBEsol": [250, 250, 570], "LDA": [154, 154, 242]}, "mean_static_permittivity": {"r²SCAN+rVV10": 227, "PBEsol": 355, "LDA": 183}, "optical_permittivity_along_a_b_c": {"PBEsol on the r²SCAN+rVV10 structure": [7.53, 7.53, 8.76], "PBEsol": [7.5, 7.5, 8.76], "LDA": [7.58, 7.58, 8.78]}, "normal to the film": {"static_permittivity's_numerical_range": {"r²SCAN+rVV10": [288, 322], "PBEsol": [510, 630], "LDA": [232, 252]}, "permittivity_between_fields_of_±1_MV_per_cm": {"r²SCAN+rVV10": 253, "PBEsol": 341, "LDA": 219}, "polarisation_gained_in_each_field_uC_per_cm2": {"r²SCAN+rVV10": [22.29, 22.29], "PBEsol": [30.08, 30.08], "LDA": [19.27, 19.27]}, "energy_stored_in_each_field_J_per_cm3": {"r²SCAN+rVV10": [10.14, 10.14], "PBEsol": [11.91, 11.91], "LDA": [9.1, 9.1]}}, "soft_mode_along_a_b_c_per_cm": {"r²SCAN+rVV10": [135, 135, 128], "PBEsol": [116, 116, 93], "LDA": [147, 147, 146]}, "its_share_of_the_ions'_permittivity": {"r²SCAN+rVV10": [0.97, 0.97, 1.0], "PBEsol": [0.98, 0.98, 1.0], "LDA": [0.95, 0.95, 1.0]}, "the_cell's_lowest_and_highest_optical_vibration_per_cm": {"PBEsol": [40, 819]}, "gap_eV": {"r²SCAN+rVV10": 2.22, "PBEsol": 1.85, "LDA": 1.84, "HSE06": 3.43, "dielectric-dependent hybrid": 3.01, "G₀W₀": 3.58}, "dielectric-dependent_hybrid's_share_of_exact_exchange": 0.126, "space_group": {"r²SCAN+rVV10": "P4_2/mnm", "PBEsol": "P4_2/mnm", "LDA": "P4_2/mnm"}, "a_b_c_A": {"r²SCAN+rVV10": [4.528, 4.528, 2.975], "PBEsol": [4.53, 4.53, 2.966], "LDA": [4.49, 4.49, 2.947]}, "angles_deg": {"r²SCAN+rVV10": [90.0, 90.0, 90.0], "PBEsol": [90.0, 90.0, 90.0], "LDA": [90.0, 90.0, 90.0]}, "volume_per_formula_unit_A3": {"r²SCAN+rVV10": 30.5, "PBEsol": 30.44, "LDA": 29.7}, "mean_polar_shift_of_Ti_along_a_b_c_A": {"r²SCAN+rVV10": [0.0, 0.0, 0.0], "PBEsol": [0.0, 0.0, 0.0], "LDA": [0.0, 0.0, 0.0]}, "as_a_film": {"normal_along_a_b_c": [0.0, 0.0, 1.0], "electrode's_a_A": {"r²SCAN+rVV10": [4.472], "PBEsol": [4.467], "LDA": [4.428]}, "strain_of_a_that_sets_the_plane_percent": {"r²SCAN+rVV10": [-1.22], "PBEsol": [-1.37], "LDA": [-1.35]}, "mean_stress_in_the_plane_GPa": {"r²SCAN+rVV10": -5.0, "PBEsol": -5.1, "LDA": -5.6}, "energy_over_the_stress-free_cell_meV_per_formula_unit": {"r²SCAN+rVV10": 11.4, "PBEsol": 13.1, "LDA": 13.8}}, "what_explains_them_in_r²SCAN+rVV10": {"by_element": {"Ti": {"mean_bond_A": 1.946, "shortest_bond_A": 1.946, "coordination": 6.0, "largest_shift_A": 0.0, "mean_PBEsol_born_charge_along_a_b_c_e": [6.43, 6.43, 7.57]}, "O": {"largest_shift_A": 0.01, "mean_PBEsol_born_charge_along_a_b_c_e": [-3.21, -3.21, -3.79]}}, "framework's_bonds": {"ideal": 48, "lost": 0, "new": 0}, "valence_edge": {"over_the_mean_potential_at_the_oxygen_cores_eV": 122.83, "elements'_shares": {"O": 0.98}}, "conduction_edge": {"over_the_mean_potential_at_the_oxygen_cores_eV": 125.04, "elements'_shares": {"Ti": 0.97}}}, "changes": {"from": "rutile TiO₂, as a (001) film at 0% biaxial strain", "1000 over the static permittivity normal to the film": {"r²SCAN+rVV10": 1.0, "PBEsol": 0.7, "LDA": 1.1, "methods_agree_on_the_sign": "yes"}, "1000 over the mean static permittivity": {"r²SCAN+rVV10": 1.3, "PBEsol": 0.8, "LDA": 1.4, "methods_agree_on_the_sign": "yes"}, "the permittivity between fields of ±1 MV/cm normal to the film": {"r²SCAN+rVV10": -51.0, "PBEsol": -74.0, "LDA": -53.0, "methods_agree_on_the_sign": "yes"}, "the gap, in eV": {"r²SCAN+rVV10": 0.01, "PBEsol": -0.02, "LDA": 0.0, "HSE06": 0.03, "dielectric-dependent hybrid": 0.01, "methods_agree_on_the_sign": "too close to tell"}}, "r²SCAN+rVV10_structure": {"cell_A": [[4.528, 4.528, 0.0], [4.528, -4.528, 0.0], [-4.528, 0.0, -5.951]], "fractional_positions": {"Ti": "0.3750 0.8750 0.7500; 0.1250 0.6250 0.2500; 0.8750 0.3750 0.7500; 0.2500 0.2500 0.5000; 0.6250 0.1250 0.2500; 0.0000 0.0000 0.0000; 0.7500 0.7500 0.5000; 0.5000 0.5000 0.0000", "O": "0.3750 0.1790 0.7500; 0.3750 0.5710 0.7500; 0.0540 0.7500 0.5000; 0.4460 0.7500 0.5000; 0.1250 0.3210 0.2500; 0.1250 0.9290 0.2500; 0.1960 0.5000 0.0000; 0.8750 0.0710 0.7500; 0.8750 0.6790 0.7500; 0.5540 0.2500 0.5000; 0.9460 0.2500 0.5000; 0.6250 0.4290 0.2500; 0.3040 0.0000 0.0000; 0.6960 0.0000 0.0000; 0.6250 0.8210 0.2500; 0.8040 0.5000 0.0000"}}, "notes_on_the_results": {"doubts": ["The functionals differ more than twofold on the static permittivity normal to the film."]}, "run_times": ["a search with the learned potential PET-MAD, 3 runs (12 to 24 atoms): 54 to 63 s each on 16 vCPUs (AMD EPYC).", "PBEsol relaxation in VASP, 7 runs (12 to 24 atoms): 136 to 986 s each on 16 vCPUs (AMD EPYC, Intel Xeon).", "PBEsol forces on displaced atoms in VASP, 9 runs (24 atoms): 512 to 931 s each on 16 vCPUs (AMD EPYC, Intel Xeon).", "r²SCAN+rVV10 relaxation in VASP, 4 runs (12 to 24 atoms): 785 to 1,550 s each on 16 vCPUs (AMD EPYC).", "PBEsol permittivity and Born charges by perturbation theory in VASP, 3 runs (24 atoms): 750 to 1,226 s each on 16 vCPUs (AMD EPYC).", "r²SCAN+rVV10 forces on displaced atoms in VASP, 4 runs (24 atoms): 730 to 912 s each on 16 vCPUs (AMD EPYC, Intel Xeon).", "r²SCAN+rVV10 relaxation under constant forces in VASP (24 atoms): 1,250 s on 16 vCPUs (AMD EPYC).", "r²SCAN+rVV10 levels on a fine mesh in VASP (24 atoms): 564 s on 16 vCPUs (AMD EPYC).", "PBEsol relaxation under constant forces in VASP (24 atoms): 523 s on 16 vCPUs (AMD EPYC).", "PBEsol levels on a fine mesh in VASP, 3 runs (24 atoms): 245 to 295 s each on 16 vCPUs (AMD EPYC).", "LDA relaxation in VASP, 3 runs (12 to 24 atoms): 342 to 1,297 s each on 16 vCPUs (AMD EPYC).", "LDA forces on displaced atoms in VASP, 2 runs (24 atoms): 286 to 577 s each on 16 vCPUs (AMD EPYC, Intel Xeon).", "LDA permittivity and Born charges by perturbation theory in VASP (24 atoms): 876 s on 16 vCPUs (Intel Xeon).", "LDA relaxation under constant forces in VASP (24 atoms): 267 s on 16 vCPUs (AMD EPYC).", "LDA levels on a fine mesh in VASP (24 atoms): 228 s on 16 vCPUs (AMD EPYC).", "HSE06 single point in VASP, 2 runs (24 atoms): 667 to 711 s each on 32 vCPUs (AMD EPYC).", "dielectric-dependent hybrid single point in VASP (24 atoms): 617 s on 32 vCPUs (AMD EPYC).", "PBEsol levels corrected by G₀W₀ in VASP (6 atoms): 1,436 s on 32 vCPUs (AMD EPYC)."]}